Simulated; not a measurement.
{"formula": "Ag2HgSiTe4", "space_group": "I-42m", "property": "shifts of the vibrations at Γ with pressure", "method": {"name": "harmonic modes at Γ, from force constants by displacements in r²SCAN+rVV10, in cells with 1% less and more volume, with the shape and atoms relaxed", "program": "The DFT code, with our own scripts for the modes and their slopes", "known_error": "In our tests on 14 insulators without moments, half of 62 measured slopes, all under 10 cm⁻¹ per GPa, were met within 0.4, and nine in ten within 1.1."}, "notes": ["A Grüneisen parameter is −d ln ν/d ln V, and a slope is that times the frequency over the bulk modulus, both at zero pressure and 0 K.", "Under 50 cm⁻¹ neither a Grüneisen parameter nor a slope counts as a value, since a small error in the forces can change them much.", "In our tests, two codes' Grüneisen parameters differed by up to 0.15 for lines above 170 cm⁻¹, and mostly by up to 0.4 for those from 90 to 150, and none under 90 was compared. For a line near 90 cm⁻¹ that pressure softens fast, they were −5.9 and −4.4.", "Polar modes are taken at their transverse frequencies.", "The values leave out spin–orbit coupling.", "The remaining notes are on the crystal's structure and ground state.", "r²SCAN+rVV10 puts Cu's and Ag's filled d levels too high, so such a compound's gap is typically 0.6 to 1.1 eV too narrow, and can close.", "With spin–orbit coupling a gap in r²SCAN+rVV10 is usually too narrow, so it needn't be nearer the real one than the gap without."], "caution": "Some of these results are doubtful; see the notes after them.", "structure": {"cell": {"a": 6.278, "c": 12.58}, "sites": [["Ag", "4d", 0, 0.5, 0.25], ["Hg", "2a", 0, 0, 0], ["Si", "2b", 0, 0, 0.5], ["Te", "8i", 0.2271, 0.2271, 0.378]], "relaxed_in": "r²SCAN+rVV10", "starting_structure": "a calculated one, made by putting other elements into a structure from the Materials Project or the Crystallography Open Database and relaxing it with the learned potential PET-OMat"}, "values": {"highest_mode_slope_cm-1_per_GPa": 8.3, "highest_mode_gruneisen_parameter": 1.14, "least_gruneisen_parameter_of_modes_from_50_cm-1": -0.2, "modes": [{"frequency_cm-1": 17, "symmetry": "E", "allowed_in": "Raman and infrared", "gruneisen_parameter": null, "slope_cm-1_per_GPa": null, "kinetic_energy_and_motion": "Hg 40%, Te 32%, Ag 28%"}, {"frequency_cm-1": 33, "symmetry": "B1", "allowed_in": "Raman", "gruneisen_parameter": null, "slope_cm-1_per_GPa": null, "kinetic_energy_and_motion": "Ag 68%, Te 32%"}, {"frequency_cm-1": 41, "symmetry": "B2", "allowed_in": "Raman and infrared", "gruneisen_parameter": null, "slope_cm-1_per_GPa": null, "kinetic_energy_and_motion": "Hg 62%, Te 27%"}, {"frequency_cm-1": 58, "symmetry": "E", "allowed_in": "Raman and infrared", "gruneisen_parameter": -0.2, "slope_cm-1_per_GPa": -0.3, "kinetic_energy_and_motion": "Ag 53%, Te 41%"}, {"frequency_cm-1": 97, "symmetry": "E", "allowed_in": "Raman and infrared", "gruneisen_parameter": 2.4, "slope_cm-1_per_GPa": 4.8, "kinetic_energy_and_motion": "Te 38%, Hg 34%, Ag 27%"}, {"frequency_cm-1": 114, "symmetry": "B2", "allowed_in": "Raman and infrared", "gruneisen_parameter": 2.5, "slope_cm-1_per_GPa": 5.8, "kinetic_energy_and_motion": "Ag 71%, Te 26%"}, {"frequency_cm-1": 123, "symmetry": "A1", "allowed_in": "Raman", "gruneisen_parameter": 1.6, "slope_cm-1_per_GPa": 4.0, "kinetic_energy_and_motion": "Te 100%"}, {"frequency_cm-1": 123, "symmetry": "A2", "allowed_in": "neither Raman nor infrared", "gruneisen_parameter": 1.8, "slope_cm-1_per_GPa": 4.7, "kinetic_energy_and_motion": "Te 100%"}, {"frequency_cm-1": 129, "symmetry": "B2", "allowed_in": "Raman and infrared", "gruneisen_parameter": 1.6, "slope_cm-1_per_GPa": 4.3, "kinetic_energy_and_motion": "Te 83%, Hg 16%"}, {"frequency_cm-1": 134, "symmetry": "E", "allowed_in": "Raman and infrared", "gruneisen_parameter": 2.3, "slope_cm-1_per_GPa": 6.5, "kinetic_energy_and_motion": "Te 63%, Ag 32%"}, {"frequency_cm-1": 142, "symmetry": "E", "allowed_in": "Raman and infrared", "gruneisen_parameter": 2.1, "slope_cm-1_per_GPa": 6.2, "kinetic_energy_and_motion": "Te 61%, Ag 38%"}, {"frequency_cm-1": 149, "symmetry": "A1", "allowed_in": "Raman", "gruneisen_parameter": 1.4, "slope_cm-1_per_GPa": 4.2, "kinetic_energy_and_motion": "Te 100%"}, {"frequency_cm-1": 158, "symmetry": "B1", "allowed_in": "Raman", "gruneisen_parameter": 2.1, "slope_cm-1_per_GPa": 6.8, "kinetic_energy_and_motion": "Te 68%, Ag 32%"}, {"frequency_cm-1": 321, "symmetry": "E", "allowed_in": "Raman and infrared", "gruneisen_parameter": 1.1, "slope_cm-1_per_GPa": 7.3, "kinetic_energy_and_motion": "Si 89%; stretches Si–Te"}, {"frequency_cm-1": 350, "symmetry": "B2", "allowed_in": "Raman and infrared", "gruneisen_parameter": 1.14, "slope_cm-1_per_GPa": 8.3, "kinetic_energy_and_motion": "Si 89%; stretches Si–Te"}], "bulk_modulus_GPa": 48, "percent_change_of_axes_for_1_percent_of_volume": {"a": 0.34, "c": 0.32}}, "ground_state": {"method": "r²SCAN+rVV10", "program": "dft", "energy_above_hull_meV_per_atom": 15, "magnetic_order": "none"}, "notes_on_the_results": {"notes": ["The lowest frequency is too near zero to tell whether the crystal would distort, since for such a vibration a real one under 20 cm⁻¹ can't be told from an imaginary one.", "A separate calculation of its harmonic spectrum, by frozen waves, found no imaginary mode at its own wavevectors."]}, "run_times": {"this_property": ["r²SCAN+rVV10 relaxation in a fixed cell, 5 runs (8 atoms, 147 k-points): from 6 s (1 step) to 14 s (3 steps) on 16 vCPUs, summing to 46 s.", "r²SCAN+rVV10 finite-difference Γ-point phonons with their ground state, 4 runs (8 atoms): from 68 s (147 k-points) to 3.5 min (600 k-points) on 16 vCPUs (AMD EPYC), summing to 11 min.", "Together these used 3.2 vCPU-hours."]}}